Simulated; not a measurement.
{"material": "amorphous Al₅₇Si₂₃Mg₂₀ oxide", "family": "silicate glasses and oxynitrides", "design": {"base": "Al", "second": "Si", "second_percent": 23, "third": "Mg", "third_percent": 20, "fourth": null, "fourth_percent": 0, "nitrogen": 0}, "nominal_atomic_percent": {"Al": 22.66, "Mg": 7.95, "O": 60.24, "Si": 9.15}, "method": "One cell of this glass, which learned potentials quenched from the melt and DFT then relaxed. One cell's values scatter about the glass's. Springs kept the hot anions from pairing. So fast a quench leaves more disorder than a real glass has, and the composition may really crystallise or unmix. VASP then calculated the cells in r²SCAN+rVV10 at one k-point, without spin. A cell counts as relaxed if no force is over 0.15 eV/Å. A learned potential proposes how the ions follow a strain or a field, and directions in which it slides are pinned. That can leave one cell's modulus a fifth too high. The moduli are Voigt's averages, an upper bound. Neighbours are counted within 1.32 times the cation's usual distance to its three nearest anions, and their means are over the cations. The mean bond length averages each kind of bond's median. The formation energy is from the elements' crystals and molecules, whose runs had their own cutoff and k-meshes, with no correction. The electrons' responses are plain r²SCAN's. The spectrum is of independent electrons on a finer mesh, with the empty bands raised by HSE06's shift. Tauc's line is fitted where α is 30,000 to 200,000 per cm, and no gap is given where it ends well below the cells' lowest transitions. The index is at 633 nm, from ε∞ in a finite field, with that spectrum's dispersion.", "check_against_measurements": {"summary": "Against measurements on dense films and bulk glasses of oxides and oxynitrides, this method's mean error, and its root-mean-square error in a change, were: density 1% low and 5% (45 cases); Young's modulus 18% low and 21% (29 cases); index 1% high and 3% (34 cases); dielectric constant κ 3% low and 37% (76 cases); Tauc gap 13% low and 23% (31 cases, and 1 with no value). Over amorphous materials of all sorts, they were 1% high and 2% for 50 bond lengths, and 1% high and 13% for 53 coordination numbers. No formation energy or thermal conductivity was compared.", "properties": {"density": {"bar": "met", "least_change_taken_as_resolved": "12%"}, "Young's modulus": {"bar": "missed, with an error in a change of 21% (23% among films), against a bar of 11% and 64% for predicting no change", "least_change_taken_as_resolved": "26%"}, "refractive index": {"bar": "missed, with an error in a change of 4.1% among films, against a bar of 3.5% and 19% for predicting no change", "least_change_taken_as_resolved": "7%"}, "dielectric constant κ": {"bar": "missed, with an error in a change of 37% (45% among films), against a bar of 15% and 90% for predicting no change", "least_change_taken_as_resolved": "57%"}, "Tauc gap": {"bar": "missed, with an error in a change of 23%, against a bar of 9% and 39% for predicting no change", "least_change_taken_as_resolved": "26%"}, "mean bond length": {"bar": "missed, with an error in a change of 2.7% among films, against a bar of 2% and 22% for predicting no change", "least_change_taken_as_resolved": "4%"}, "mean coordination number": {"bar": "missed, with an error in a change of 13% (15% among films), against a bar of 10% and 69% for predicting no change", "least_change_taken_as_resolved": "17%"}}}, "atoms_in_the_cell": {"Al": 22, "Mg": 8, "O": 59, "Si": 9}, "density_g_per_cm3": 2.763, "youngs_modulus_gpa": 110.925, "mean_coordination": 4.41, "mean_bond_length_angstrom": 1.809, "formation_energy_ev_per_atom": -3.094, "static_dielectric_constant": 6.655, "refractive_index": 1.595, "tauc_gap_ev": 5.537, "bulk_modulus_gpa": 75.024, "shear_modulus_gpa": 44.243, "electronic_dielectric_constant": 2.51, "hse06_gap_between_levels_at_gamma_ev": 5.44, "failures": [], "structure_from_the_learned_potential": {"cubic_cell_side_angstrom": 10.63, "positions_angstrom": {"Al": [[7.486, 9.087, 4.012], [5.397, 1.4, 6.072], [8.904, 6.468, 7.425], [10.365, 2.802, 8.785], [10.103, 2.568, 0.795], [3.231, 4.316, 0.241], [10.214, 3.024, 4.024], [3.05, 7.543, 6.089], [2.764, 10.55, 2.513], [3.015, 10.183, 5.318], [5.356, 0.666, 3.28], [4.732, 8.065, 8.353], [2.074, 1.197, 10.279], [7.262, 6.729, 10.115], [5.978, 6.786, 5.668], [4.512, 8.216, 3.304], [4.288, 1.993, 1.032], [2.455, 4.357, 5.652], [7.193, 1.849, 0.581], [0.488, 1.105, 6.147], [10.039, 5.73, 10.117], [4.933, 0.633, 8.984]], "Mg": [[7.445, 8.971, 8.627], [8.038, 4.837, 5.473], [0.425, 6.054, 5.041], [1.617, 9.567, 8.186], [2.162, 3.286, 2.923], [8.065, 1.454, 4.799], [9.679, 10.544, 10.212], [1.263, 8.512, 3.82]], "O": [[2.717, 9.151, 6.732], [4.885, 3.694, 0.517], [3.927, 6.895, 2.363], [3.625, 4.01, 4.342], [7.481, 3.548, 0.802], [3.255, 8.343, 4.536], [0.08, 10.182, 6.871], [1.632, 0.281, 1.116], [0.185, 2.855, 2.35], [10.162, 9.181, 1.355], [4.644, 0.214, 5.041], [0.82, 9.414, 9.906], [2.938, 3.514, 7.082], [0.092, 8.032, 5.328], [7.491, 6.573, 6.399], [3.037, 7.878, 8.947], [9.738, 5.386, 6.35], [1.848, 6.988, 0.578], [5.425, 9.708, 8.406], [9.205, 8.206, 7.597], [7.041, 1.301, 6.744], [4.466, 9.847, 2.614], [2.198, 6.051, 5.981], [2.619, 2.707, 0.339], [4.672, 7.275, 6.733], [6.418, 5.93, 0.735], [3.537, 1.611, 2.629], [2.288, 1.124, 6.014], [3.094, 5.352, 9.547], [0.667, 6.407, 9.07], [10.062, 1.465, 4.868], [4.411, 1.582, 7.529], [8.568, 5.975, 9.124], [8.712, 2.617, 8.292], [8.253, 8.175, 2.737], [2.342, 0.838, 8.571], [0.727, 2.363, 7.42], [1.846, 10.414, 4.006], [6.994, 0.13, 3.735], [10.274, 3.962, 10.202], [5.92, 5.058, 5.214], [0.28, 1.606, 10.036], [5.813, 4.32, 2.78], [5.883, 1.441, 1.658], [6.517, 1.51, 9.45], [6.024, 7.98, 4.302], [1.273, 6.616, 3.242], [8.82, 1.304, 0.742], [3.992, 0.74, 10.439], [8.027, 8.334, 0.008], [8.502, 9.481, 5.397], [2.091, 8.837, 2.026], [8.539, 3.418, 4.306], [8.438, 0.008, 8.692], [2.54, 4.846, 1.756], [6.219, 7.383, 8.931], [9.576, 6.539, 0.979], [1.028, 3.919, 4.633], [5.737, 2.458, 4.663]], "Si": [[5.24, 3.972, 4.23], [9.77, 8.968, 6.25], [8.977, 8.0, 1.332], [2.651, 1.964, 7.382], [2.388, 6.462, 2.081], [6.22, 4.439, 1.228], [2.168, 6.66, 9.628], [7.716, 1.376, 8.247], [1.097, 9.319, 0.859]]}}, "structure_relaxed_by_dft": {"cubic_cell_side_angstrom": 10.605, "positions_angstrom": {"Al": [[7.471, 9.074, 4.015], [5.405, 1.37, 6.041], [8.894, 6.443, 7.436], [10.369, 2.754, 8.782], [10.105, 2.512, 0.804], [3.156, 4.341, 0.304], [10.189, 3.042, 4.014], [3.04, 7.555, 6.073], [2.776, 10.447, 2.479], [2.996, 10.173, 5.274], [5.332, 0.64, 3.242], [4.724, 8.073, 8.323], [2.124, 1.182, 10.274], [7.237, 6.724, 10.112], [5.978, 6.789, 5.668], [4.513, 8.171, 3.294], [4.293, 2.018, 1.066], [2.467, 4.361, 5.613], [7.193, 1.839, 0.558], [0.471, 1.131, 6.121], [9.961, 5.645, 10.103], [4.952, 0.676, 8.939]], "Mg": [[7.434, 8.955, 8.614], [8.017, 4.847, 5.468], [0.423, 6.05, 5.068], [1.571, 9.617, 8.13], [2.125, 3.356, 2.869], [8.0, 1.543, 4.739], [9.71, 10.435, 10.228], [1.134, 8.549, 3.829]], "O": [[2.685, 9.164, 6.697], [4.813, 3.742, 0.601], [3.912, 6.846, 2.357], [3.618, 4.02, 4.274], [7.434, 3.549, 0.744], [3.257, 8.334, 4.518], [0.043, 10.202, 6.86], [1.806, 0.017, 0.967], [0.194, 2.82, 2.356], [10.254, 9.024, 1.358], [4.629, 0.213, 4.997], [0.759, 9.276, 9.8], [2.954, 3.524, 7.043], [0.09, 8.02, 5.391], [7.491, 6.579, 6.398], [3.015, 7.846, 8.858], [9.718, 5.358, 6.358], [1.776, 7.223, 0.491], [5.414, 9.711, 8.379], [9.188, 8.178, 7.636], [7.043, 1.278, 6.722], [4.488, 9.778, 2.568], [2.211, 6.05, 5.963], [2.564, 2.709, 0.467], [4.67, 7.298, 6.712], [6.401, 5.951, 0.775], [3.561, 1.545, 2.634], [2.271, 1.132, 5.977], [3.036, 5.368, 9.577], [0.606, 6.319, 9.038], [9.999, 1.495, 4.862], [4.407, 1.581, 7.477], [8.506, 5.928, 9.114], [8.732, 2.596, 8.249], [8.278, 8.169, 2.757], [2.354, 0.858, 8.553], [0.755, 2.367, 7.405], [1.824, 10.398, 3.964], [6.979, 0.139, 3.731], [10.247, 3.9, 10.195], [5.89, 5.064, 5.236], [0.323, 1.557, 10.044], [5.873, 4.314, 2.807], [5.893, 1.45, 1.655], [6.533, 1.522, 9.411], [6.022, 7.954, 4.285], [1.17, 6.652, 3.262], [8.813, 1.27, 0.745], [4.027, 0.85, 10.383], [8.047, 8.299, 0.032], [8.443, 9.422, 5.431], [2.119, 8.678, 2.124], [8.52, 3.475, 4.261], [8.445, 10.597, 8.696], [2.341, 4.998, 1.691], [6.188, 7.39, 8.943], [9.533, 6.446, 0.995], [1.029, 3.928, 4.613], [5.749, 2.471, 4.68]], "Si": [[5.243, 3.974, 4.233], [9.721, 8.956, 6.289], [8.998, 7.937, 1.353], [2.652, 1.973, 7.346], [2.314, 6.629, 2.106], [6.204, 4.45, 1.242], [2.105, 6.664, 9.524], [7.733, 1.357, 8.218], [1.215, 8.987, 0.748]]}}, "run_times": ["melt and quench on the learned potential PET-MAD-S 1.6 (with VASP's single points, to correct its pressure), 5 runs (98 to 103 atoms): 4,522 to 5,054 s each on 4 vCPUs (AMD EPYC).", "r²SCAN+rVV10 relaxation in VASP, 6 runs (96 to 103 atoms): 173 to 1,434 s each on 16 vCPUs (AMD EPYC, Intel Xeon).", "r²SCAN response to a field in VASP, 4 runs (98 to 103 atoms): 533 to 1,099 s each on 16 vCPUs (AMD EPYC, Intel Xeon).", "r²SCAN+rVV10 force constants in VASP, 4 runs (98 to 103 atoms): 422 to 681 s each on 16 vCPUs (AMD EPYC).", "r²SCAN+rVV10 elastic constants in VASP, 6 runs (96 to 103 atoms): 522 to 905 s each on 16 vCPUs (AMD EPYC, Intel Xeon).", "HSE06 levels in VASP, 4 runs (98 to 103 atoms): 65 to 115 s each on 16 vCPUs (AMD EPYC).", "r²SCAN optical spectrum in VASP, 4 runs (98 to 103 atoms): 345 to 755 s each on 16 vCPUs (AMD EPYC, Intel Xeon).", "melt and quench on the learned potential PET-MAD-S 1.6 (96 atoms): 3,343 s on 4 vCPUs (Intel Xeon)."]}